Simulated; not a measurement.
{"series": "Knocking O, kicked with any ligands of its own, off bare cubic TaN(100), along the normal, after a modification (added O)", "what_changes": "the coverage, and with it the site", "about": "These values are gathered from the members' own records, and the series may have further members that aren't given here. A pair of members is compared in the methods that have both. The methods disagree on it if two put it in opposite orders, each by more than any stated margin, and it's otherwise too close to tell if one is within that margin. Signs are counted likewise. A percentage is null where the mean size is within the margin. Agreement between methods doesn't show that they're right.", "quantities": [{"quantity": "the least kick that takes it off, in eV", "methods_and_checks": ["Molecular dynamics in r²SCAN in VASP, on few k-points, with each threshold found to within 3%. Where surfaces are compared, each has one site, chosen for its few bonds to the host, and beside a foreign atom if any is. It needn't be the easiest site. A group's atoms all get the same velocity, and the threshold for a recoil of just one of them could be quite different. A sample was searched again in other functionals. Three thresholds in r²SCAN were checked against electron-beam damage. A threshold's largest part is the energy to free an atom, which was checked by 24 elements' cohesive energies, without zero-point or spin–orbit terms. In r²SCAN those are a mean of 0.36 eV (6%) off, and the differences between elements 0.51 eV (25%), of which 94% have the right sign. The three thresholds meet the marks that were set beforehand, and those differences miss theirs, of 20%. Neither check has a surface of this sort, so it's unchecked."], "members": [{"member": "1 in the cell, or 1.3 per nm²: O from atom 64, with 1 bond to Ta", "r²SCAN": 9.01}, {"member": "2 in the cell, or 2.6 per nm²: O from atom 64, with 1 bond to Ta", "note": "Its own record lists doubts.", "r²SCAN": 8.97}, {"member": "4 in the cell, or 5.2 per nm²: O from atom 66, with 2 bonds to Ta", "note": "Its own record lists doubts.", "r²SCAN": 8.62}, {"member": "6 in the cell, or 7.8 per nm²: O from atom 65, with 2 bonds to Ta", "note": "Its own record lists doubts.", "r²SCAN": 10.5}, {"member": "8 in the cell, or 10.4 per nm²: O from atom 68, with 2 bonds to Ta", "r²SCAN": 9.36}]}, {"quantity": "the frozen removal energy, in eV", "methods_and_checks": ["In VASP, on few k-points. The energy to take the kicked atoms far away with every atom frozen, theirs and the slab's, as single points on the r²SCAN structure. The slab and the free atoms are each neutral, and each the lowest that a few starting spins led to. The other methods start from r²SCAN's electronic states, and only rVV10 has long-range dispersion. Nothing relaxes, so it's more than a desorption energy. It can't be measured."], "members": [{"member": "1 in the cell, or 1.3 per nm²: O from atom 64, with 1 bond to Ta", "r²SCAN": 8.8, "r²SCAN+rVV10": 8.82, "PBEsol": 9.29, "RPBE": 8.56}, {"member": "2 in the cell, or 2.6 per nm²: O from atom 64, with 1 bond to Ta", "note": "Its own record lists doubts.", "r²SCAN": 8.63, "r²SCAN+rVV10": 8.68, "PBEsol": 9.12, "RPBE": 8.36}, {"member": "4 in the cell, or 5.2 per nm²: O from atom 66, with 2 bonds to Ta", "note": "Its own record lists doubts.", "r²SCAN": 8.06, "r²SCAN+rVV10": 8.12, "PBEsol": 8.55, "RPBE": 7.58}, {"member": "6 in the cell, or 7.8 per nm²: O from atom 65, with 2 bonds to Ta", "note": "Its own record lists doubts.", "r²SCAN": 9.46, "r²SCAN+rVV10": 9.59, "PBEsol": 9.85, "RPBE": 8.89}, {"member": "8 in the cell, or 10.4 per nm²: O from atom 68, with 2 bonds to Ta", "r²SCAN": 8.77, "r²SCAN+rVV10": 8.86, "PBEsol": 9.17, "RPBE": 8.25}], "agreement": {"margin": 0.1, "all methods": {"on_each_member's_sign": {"agree": 5, "disagree": 0}, "on_each_pair's_order": {"agree": 8, "disagree": 1, "too_close_to_tell": 1}}, "r²SCAN+rVV10 against r²SCAN": {"on_each_member's_sign": {"agree": 5, "disagree": 0}, "on_each_pair's_order": {"agree": 9, "disagree": 0, "too_close_to_tell": 1}, "mean_difference": 0.07, "mean_absolute_difference_as_percent_of_the_mean_size": 0.8, "mean_absolute_difference_in_changes_between_members_as_percent_of_their_mean_size": 8.8}, "PBEsol against r²SCAN": {"on_each_member's_sign": {"agree": 5, "disagree": 0}, "on_each_pair's_order": {"agree": 8, "disagree": 0, "too_close_to_tell": 2}, "mean_difference": 0.452, "mean_absolute_difference_as_percent_of_the_mean_size": 5.2, "mean_absolute_difference_in_changes_between_members_as_percent_of_their_mean_size": 9.8}, "RPBE against r²SCAN": {"on_each_member's_sign": {"agree": 5, "disagree": 0}, "on_each_pair's_order": {"agree": 8, "disagree": 1, "too_close_to_tell": 1}, "mean_difference": -0.416, "mean_absolute_difference_as_percent_of_the_mean_size": 4.8, "mean_absolute_difference_in_changes_between_members_as_percent_of_their_mean_size": 30.6}}}]}